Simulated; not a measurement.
{"material": "amorphous In₁₁Sn₇Se₈₂", "nominal_atomic_percent": {"In": 11.0, "Se": 82.0, "Sn": 7.0}, "how_its_cells_were_made": "A learned potential (a NEP) cooled 6 melts of about 100 atoms (starting temperature 1200 K) at 0.7 K/ps, under 0.3 GPa, and another, PET-MAD, annealed them. VASP, in r²SCAN+rVV10 without spin, then relaxed each glass's atoms and volume at 0 K. The melts were cooled under a load, which was chosen to bring six trial glasses near their measured densities. So fast a quench leaves more disorder than a real glass has, and the composition may really crystallise or unmix.", "cell": "Number 3 of 6. One cell's values scatter about the glass's.", "atoms_in_the_cell": {"In": 12, "Se": 84, "Sn": 7}, "structure": {"method": "A learned potential's quench, last relaxed in r²SCAN+rVV10 by our DFT code.", "cubic_cell_side_angstrom": 14.54, "positions_angstrom": {"In": [[5.92, 1.75, 8.16], [2.87, 0.83, 6.17], [0.17, 11.78, 2.52], [0.07, 4.08, 5.35], [13.52, 3.99, 1.03], [1.94, 2.97, 12.71], [8.38, 4.98, 7.24], [3.47, 14.08, 10.32], [10.94, 4.79, 4.09], [13.17, 8.43, 3.71], [0.66, 13.31, 13.04], [5.48, 4.1, 5.32]], "Se": [[11.55, 14.36, 8.63], [7.65, 5.86, 4.8], [5.41, 1.39, 5.62], [8.65, 11.44, 7.9], [12.14, 8.83, 11.83], [5.48, 12.28, 4.86], [3.08, 3.41, 10.26], [5.88, 4.44, 7.94], [14.18, 8.65, 8.9], [1.22, 8.4, 3.45], [8.36, 0.97, 3.28], [1.74, 10.58, 4.18], [1.83, 11.71, 0.38], [11.0, 4.08, 10.1], [9.25, 1.72, 1.28], [1.66, 14.53, 8.43], [3.37, 10.27, 9.86], [2.7, 6.59, 7.09], [9.66, 12.77, 1.1], [0.57, 9.74, 7.02], [6.73, 9.02, 0.75], [11.37, 6.89, 12.98], [8.58, 4.24, 3.28], [7.4, 2.27, 14.41], [2.66, 0.4, 12.75], [3.81, 11.79, 11.63], [12.87, 3.17, 3.44], [10.34, 8.34, 8.48], [14.51, 6.36, 0.76], [11.39, 3.69, 14.14], [7.9, 4.61, 14.28], [0.37, 4.95, 9.8], [2.23, 3.43, 6.85], [11.76, 12.38, 13.61], [8.44, 6.96, 8.9], [3.72, 12.66, 6.44], [8.18, 0.66, 9.08], [3.74, 4.21, 14.14], [13.04, 13.43, 3.64], [13.11, 14.14, 14.36], [4.71, 1.88, 2.22], [2.71, 7.66, 12.44], [12.05, 9.76, 5.62], [13.5, 2.17, 6.9], [9.4, 2.67, 6.57], [13.81, 1.11, 10.75], [14.34, 12.33, 10.81], [5.43, 10.04, 4.37], [9.8, 8.21, 1.78], [6.17, 13.42, 13.77], [5.27, 13.3, 8.41], [5.82, 6.95, 1.16], [10.05, 0.82, 12.22], [10.39, 9.59, 10.46], [0.61, 2.02, 0.56], [0.89, 9.09, 12.94], [5.68, 9.72, 13.17], [5.32, 12.96, 1.46], [7.77, 5.03, 11.98], [3.06, 13.46, 1.5], [6.83, 8.9, 6.06], [14.39, 4.55, 12.04], [4.89, 1.87, 10.6], [5.35, 4.06, 2.68], [8.38, 13.51, 6.8], [3.64, 7.71, 1.83], [8.11, 13.11, 2.92], [11.58, 6.77, 2.34], [1.19, 0.69, 4.2], [7.09, 13.64, 10.34], [13.63, 6.45, 5.93], [5.81, 6.27, 11.57], [10.74, 13.73, 6.53], [10.08, 10.42, 4.51], [6.61, 10.29, 7.89], [6.63, 8.45, 11.33], [1.88, 4.92, 3.41], [9.4, 7.53, 14.0], [10.86, 13.29, 11.59], [2.81, 8.91, 7.03], [12.9, 10.13, 1.52], [11.5, 5.57, 6.48], [7.39, 11.5, 13.42], [3.52, 6.05, 4.94]], "Sn": [[12.08, 2.57, 11.93], [2.22, 2.34, 2.57], [0.76, 2.48, 8.93], [11.34, 11.79, 2.76], [0.91, 10.11, 10.58], [2.42, 6.29, 0.05], [11.32, 2.41, 8.22]]}}, "density": {"method": "The volume that VASP's r²SCAN+rVV10 gave after the learned potential's quench.", "known_error": "It was about 4% under the measured density in 32 chalcogenide glasses and films.", "g_per_cm3": 4.78}, "thermal_conductivity": {"method": "Calculated by the harmonic theory of Allen and Feldman, in r²SCAN+rVV10 without spin, by our plane-wave PAW DFT code. That relaxed the cell's atoms again at its volume, to 0.003 eV/Å, and found its force constants by perturbation theory, at 300 eV and Γ. They were interpolated to 4×4×4 wavevectors. The long-ranged forces of the Born charges are left out in this cell, where the filled and empty levels at that k-point, which may be a defect's, lie within 0.5 eV, and the levels there are smeared by 0.05 eV. A mode's diffusivity sums its couplings to the others by the heat flux, and we gave that sum's delta function a Gaussian's standard deviation of 0.34 meV, which is four spacings of the lower half of the modes. The modes have Bose–Einstein statistics, and the structure is frozen at every temperature. Anharmonicity, the long free paths of sound waves, any electrons' heat and a film's interfaces are left out.", "known_error": "It usually reads low, and it failed its check on changes. For about 35 chalcogenide glasses and films at room temperature, it gave a median of about 0.75 of the measured value, and 0.6 to 1.15 for eight in ten. Most bulk selenides read about 0.7, as did Ge₂Sb₂Te₅, the best-measured film, while one laboratory's films and two Te-rich glasses mostly read high. It followed the changes among bulk Ge–Ga–Se glasses, but among like tellurides it did worse than assuming none. Other temperatures are unchecked, and many such glasses soften or crystallise below 600 K.", "at_300_k_w_per_m_k": 0.141, "along_x_y_and_z_at_300_k_w_per_m_k": [0.146, 0.127, 0.15], "by_temperature_w_per_m_k": {"100 K": 0.131, "150 K": 0.137, "200 K": 0.139, "250 K": 0.14, "300 K": 0.141, "400 K": 0.142, "500 K": 0.142, "600 K": 0.142}}, "run_times": ["r²SCAN+rVV10 relaxation, perturbation theory and Allen–Feldman sums in our DFT code (103 atoms): 1,153 s on 16 vCPUs (AMD EPYC)."]}